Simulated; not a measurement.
{"formula": "Sr2CmSbO6", "space_group": "P2_1/c", "property": "electric field gradients and quadrupole couplings", "method": {"name": "r²SCAN", "program": "dft", "known_error": "In our tests on 74 crystals, none a known magnet or with a U, 83 quadrupole couplings lay typically 10% from the measured ones, but small ones can be far off, and in four salts with nearly degenerate d orbitals Fe's Mössbauer splittings were mostly 1.6 to 3 times too large."}, "notes": ["The gradients are for atoms at rest. Vzz is the tensor's principal value of largest size. A coupling is the size of eQVzz/h, for the isotope's tabulated quadrupole moment Q (Stone, IAEA, INDC(NDS)-0833, 2021). A site's number counts its element's sites in the structure's order.", "Spin–orbit coupling is left out, which can move the gradients at and beside Cm and Sb. In our tests it moved some heavy elements' by next to nothing, and Bi's in Bi₂Se₃ by over half.", "The gradients are those of the magnetic state, whose order, uneven filling of the orbitals or slight distortion can give a site a gradient or an asymmetry that the structure's symmetry forbids. Where it makes a site's atoms differ, the largest is given. An NQR line leaves out the hyperfine field of that order, which would split it.", "The remaining notes are on the crystal's structure and ground state.", "Nearly all the compounds of Cm from which the hull is built are copies of like elements' compounds, so a missing competing phase is likelier than usual.", "The gap in r²SCAN is typically 20 to 30% too narrow, by our tests.", "With spin–orbit coupling a gap in r²SCAN is usually too narrow, so it needn't be nearer the real one than the gap without.", "r²SCAN can choose the wrong magnetic order, or give one to a crystal that really has none."], "caution": "Some of these results are doubtful; see the notes after them.", "values": {"sites": {"Sr": {"Vzz_1e21_V_per_m2": -4.98, "asymmetry": 0.15, "isotope": "87Sr", "quadrupole_coupling_size_MHz": 36.7, "highest_NQR_line_MHz": 6.11}, "Cm": {"Vzz_1e21_V_per_m2": null}, "Sb": {"Vzz_1e21_V_per_m2": 1.08, "asymmetry": 0.93, "Vzz_axis": "at 55° to its shortest bond (to O)", "isotope": "121Sb", "quadrupole_coupling_size_MHz": 14.1, "highest_NQR_line_MHz": 3.79}, "O1": {"Vzz_1e21_V_per_m2": 7.32, "asymmetry": 0.1, "isotope": "17O", "quadrupole_coupling_size_MHz": 4.53, "highest_NQR_line_MHz": 1.36}, "O2": {"Vzz_1e21_V_per_m2": 7.1, "asymmetry": 0.25, "isotope": "17O", "quadrupole_coupling_size_MHz": 4.39, "highest_NQR_line_MHz": 1.3}, "O3": {"Vzz_1e21_V_per_m2": 7.14, "asymmetry": 0.26, "isotope": "17O", "quadrupole_coupling_size_MHz": 4.42, "highest_NQR_line_MHz": 1.31}}}, "structure": {"cell": {"a": 5.87, "b": 5.973, "c": 10.184, "beta": 124.86}, "sites": [["Sr", "4e", 0.2606, 0.0406, 0.7502], ["Cm", "2a", 0, 0, 0], ["Sb", "2d", 0.5, 0, 0.5], ["O", "4e", 0.1825, 0.0292, 0.2701], ["O", "4e", 0.272, 0.6912, 0.0441], ["O", "4e", 0.3627, 0.2274, 0.0494]], "relaxed_in": "r²SCAN", "starting_structure": "a guess, made by putting other elements into another crystal's structure, with its cell estimated from like compounds, by learned potentials and a fit to DFT's volumes"}, "ground_state": {"method": "r²SCAN", "program": "dft", "energy_above_hull_meV_per_atom": 0, "magnetic_order": "antiferromagnetic"}, "notes_on_the_results": {"notes": ["In 10²¹ V/m², Vzz comes out as +7.47 (asymmetry 0.34) at Cm. That isn't given as a value, since the f shell may be partly filled, and this calculation can't be relied on for which of its orbitals are filled.", "By Löwdin's projections, Sb's p orbital along the axis of Vzz holds 0.59 electrons, and the two across it 0.60 each on average. These counts move charge from anions to cations, so they compare only between sites with like neighbours, and to about 0.03 electron. In our tests an imbalance of under 0.2 electron followed the gradient poorly.", "Where the asymmetry is near 1, Vzz's sign and axis say little."]}, "run_times": {"this_property": ["r²SCAN single point with electric field gradients (20 atoms, 140 k-points, spin-polarised): 41 s on 16 vCPUs (Intel Xeon).", "r²SCAN single point (20 atoms, 140 k-points, spin-polarised): 55 s on 16 vCPUs (Intel Xeon).", "Together these used 26 vCPU-minutes."]}}